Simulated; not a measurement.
{"formula": "NiCu5Au6", "space_group": "Immm", "property": "optical response and colour of a metal", "method": {"name": "r²SCAN", "program": "dft", "known_error": "In our tests on 21 metals, its reflectance near 633 nm missed the measured one by 4 percentage points in the median, but by 19 to 28 in copper, TiN and AuAl₂, and in an earlier test by 38 in VN."}, "notes": ["The spectrum is that of independent particles, without local fields or spin–orbit coupling. The free electrons' damping isn't calculated, but taken as 0.1 eV. The transitions between bands are smeared by 0.1 eV, and their lifetimes, which would smooth peaks and dips, are left out.", "A reflectance is a flat surface's at normal incidence, and the colour is that of its mirror reflection in daylight. They and ε are means over polarisations. The film is free-standing and has that mean ε, and the sunlight is AM1.5G. The sphere is far smaller than the wavelength, and a value for a range is a mean over photon energy.", "r²SCAN puts the filled d bands of Cu and Au too high, so any transitions from them begin too low, in a true metal by some tenths of an eV.", "The lowest plasmon is taken as the first energy at which ε₁ rises through zero with an ε₂ under 2, or under 5 if that zero is sharp."], "values": {"unscreened_plasma_energy_of_free_electrons_eV": 6.99, "least_unscreened_plasma_energy_over_polarisations_eV": 6.8, "polarisation_of_plasmon_and_onset": "none, as they are those of the mean ε", "lowest_plasmon_eV": null, "interband_onset_eV": null, "reflectance_percent": {"450 nm": 54, "550 nm": 65, "633 nm": 70, "650 nm": 72}, "permittivity_at_633_nm": {"ε1": -12, "ε2": 12}, "interband_ε2": {"0.5 eV": 50, "0.75 eV": 22, "1 eV": 24, "1.25 eV": 22, "1.5 eV": 15, "2 eV": 11, "3 eV": 7.8, "5 eV": 4.9}, "plasmonic_quality_−ε1/ε2_at_633_nm": 1.0, "colour_CIELAB": {"L*": 84, "a*": 1, "b*": 9, "C*": 9}, "sunlight_absorbed_by_an_opaque_piece_percent": 26, "daylight_through_a_10_nm_film_percent": 35, "width_of_hyperbolic_range_eV": 0.0, "absorption_of_a_small_sphere_in_water_um2_per_um3": {"400 to 700 nm": 25, "700 to 1350 nm": 3.1}, "mean_interband_ε2_from_800_to_2500_nm": 24}, "structure": {"cell": {"a": 4.042, "b": 7.09, "c": 12.073}, "sites": [["Ni", "2a", 0, 0, 0], ["Cu", "2d", 0.5, 0, 0.5], ["Cu", "4i", 0, 0, 0.3344], ["Cu", "4j", 0.5, 0, 0.166], ["Au", "4h", 0, 0.2527, 0.5], ["Au", "8l", 0, 0.2487, 0.1662]], "relaxed_in": "r²SCAN", "starting_structure": "a calculated one from the Alexandria database"}, "ground_state": {"method": "r²SCAN", "program": "dft", "energy_above_hull_meV_per_atom": 23, "magnetic_order": "none"}, "notes_on_the_results": {"notes": ["The free electrons' plasma energy is 6.99 eV (7.0 along a, 6.8 along b and 7.1 along c). The mean ε₁ first rises through zero at 6.23 eV, but with an ε₂ of 4.3 that is too damped to count as a plasmon. With such a loss a zero counts only if its width is under a fifth of its energy, and this one's width is more than that energy. The mean ε has no plasmon up to 24 eV.", "The mean ε₂ of the transitions between bands is already over 1 at 0.3 eV, the lowest energy that is looked at, so no onset is given.", "The absorption of a small sphere of it in water has no strong, clear peak between 0.5 and 5 eV, but rises to 85 μm² per μm³ by 5 eV. The sphere's plasmon needs ε₁ near −3.5 and a small ε₂.", "From 5.53 eV to 7.31 eV, ε₁ is negative for one polarisation and positive for another, and that is the widest of several such stretches. But to count as hyperbolic it has to be larger in size than ε₂ in both, and no such range is 0.05 eV wide. Within that stretch it comes nearest at 5.71 eV, where ε is −0.31 + 4.6i along a, 0.32 + 4.3i along b and −0.34 + 4.6i along c."]}, "run_times": {"this_property": ["r²SCAN single point with independent-particle optics (12 atoms, 324 k-points, 162-point k-mesh for the optics, 176 bands, k·p interpolation between the k-points): 3.9 min on 4 vCPUs (Intel Xeon)."]}}